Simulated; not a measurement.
{"formula": "BaCuInSe3", "space_group": "Cmcm", "property": "spin–orbit splittings at the band edges", "method": {"name": "r²SCAN with spin–orbit coupling", "program": "dft", "known_error": "In our tests on 11 semiconductors with no atom heavier than tellurium, r²SCAN's split-off energies were typically 5% under the measured ones (in Carrier and Wei, arXiv:cond-mat/0403409), while its gaps are usually too narrow, and its spin splittings have had only one test against measurement (Sakano et al., arXiv:1205.3005)."}, "notes": ["The bands, and so the gap, were made self-consistent with spin–orbit coupling, with no atom moved.", "The crystal has an inversion, which with time reversal keeps every level twofold, so no band's spins are split.", "The remaining notes are on the crystal's structure and ground state.", "r²SCAN+rVV10 puts Cu's and Ag's filled d levels too high, so such a compound's gap is typically 0.6 to 1.1 eV too narrow, and can close."], "caution": "Some of these results are doubtful; see the notes after them.", "values": {"r²SCAN_gap_without_the_coupling_eV": 0.28, "r²SCAN_gap_with_the_coupling_eV": 0.25, "valence_top_at": "Γ", "conduction_bottom_at": "Γ", "valence_spin_splitting_meV": 0, "valence_spin_splitting_coefficient_α_eV_Å": 0, "conduction_spin_splitting_meV": 0, "conduction_spin_splitting_coefficient_α_eV_Å": 0}, "structure": {"cell": {"a": 4.119, "b": 13.464, "c": 10.62}, "sites": [["Ba", "4c", 0, 0.2519, 0.25], ["Cu", "4c", 0, 0.541, 0.25], ["In", "4a", 0, 0, 0], ["Se", "4c", 0, 0.9384, 0.25], ["Se", "8f", 0, 0.3663, 0.5507]], "relaxed_in": "r²SCAN+rVV10", "starting_structure": "a calculated one from the Open Quantum Materials Database"}, "ground_state": {"method": "r²SCAN+rVV10", "program": "dft", "energy_above_hull_meV_per_atom": 48, "magnetic_order": "none"}, "notes_on_the_results": {"notes": ["Without the coupling, the valence edge at Γ has three levels within 153 meV. With it, the second pair of levels there lies 94 meV lower than the first, and the third 251 meV lower. The closest fit to one threefold level has a split-off energy of 175 meV. That doesn't count as a value, since without the coupling another level lies only 184 meV beyond them, and may be among those pairs.", "Without the coupling, the conduction edge isn't a threefold level that lies clear of the other bands, so it gets no split-off energy."]}, "run_times": {"this_property": ["r²SCAN single point, 2 runs (12 atoms): 12 s (48 k-points) and 26 s (144 k-points) on 4 vCPUs (AMD EPYC).", "r²SCAN single point with band energies (12 atoms, 96 k-points, bands at 99 k-points): 14 s on 16 vCPUs (AMD EPYC).", "r²SCAN single point with band energies (12 atoms, 96 k-points, bands at 4 k-points): 20 s on 4 vCPUs (AMD EPYC).", "r²SCAN+SOC single point with band energies (12 atoms, 81 k-points, with a search for the band edges over many further k-points): 23 s on 16 vCPUs (AMD EPYC).", "Together these used 14 vCPU-minutes."]}}